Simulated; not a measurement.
{"formula": "WCo2Ir", "space_group": "Ama2", "property": "electric field gradients and quadrupole couplings", "method": {"name": "r²SCAN", "program": "dft", "known_error": "These runs use the DFT code's usual PAW data, as the ground state did."}, "notes": ["The gradients are for atoms at rest. Vzz is the tensor's principal value of largest size. A coupling is the size of eQVzz/h, for the isotope's tabulated quadrupole moment Q (Stone, IAEA, INDC(NDS)-0833, 2021). A site's number counts its element's sites in the structure's order.", "Spin–orbit coupling is left out, which can move the gradients at and beside W and Ir. In our tests it moved some heavy elements' by next to nothing, and Bi's in Bi₂Se₃ by over half.", "We haven't compared a gradient at W with measurement, so the known error doesn't cover it.", "The remaining notes are on the crystal's structure and ground state.", "r²SCAN puts the magnetic metals Cr, Fe and Co too low in energy beside many of their compounds, so one that has been made can seem unstable, most of all where that element is among its competing phases.", "r²SCAN can give a metal moments that are too large, or that the real one lacks, and can choose the wrong order."], "caution": "Some of these results are doubtful; see the notes after them.", "structure": {"cell": {"a": 4.243, "b": 9.183, "c": 5.214}, "sites": [["W", "4b", 0.25, 0.1688, 0], ["Co", "4b", 0.25, 0.1636, 0.4871], ["Co", "4b", 0.25, 0.4188, 0.7442], ["Ir", "4b", 0.25, 0.4132, 0.2357]], "relaxed_in": "r²SCAN", "starting_structure": "a calculated one from the Open Quantum Materials Database"}, "values": {"sites": {"W": {"Vzz_1e21_V_per_m2": 11.8, "asymmetry": 0.07}, "Co1": {"Vzz_1e21_V_per_m2": -2.65, "asymmetry": 0.84, "isotope": "59Co", "quadrupole_coupling_size_MHz": 26.9, "highest_NQR_line_MHz": 5.32}, "Co2": {"Vzz_1e21_V_per_m2": 2.26, "asymmetry": 0.18, "isotope": "59Co", "quadrupole_coupling_size_MHz": 23.0, "highest_NQR_line_MHz": 4.91}, "Ir": {"Vzz_1e21_V_per_m2": -10.9, "asymmetry": 0.21, "Vzz_axis": "along a", "isotope": "191Ir", "quadrupole_coupling_size_MHz": 215, "highest_NQR_line_MHz": 108}}}, "ground_state": {"method": "r²SCAN", "program": "dft", "energy_above_hull_meV_per_atom": 85, "magnetic_order": "antiferromagnetic", "kind_of_order_is_decided_in_this_method": false}, "notes_on_the_results": {"notes": ["By Löwdin's projections in the DFT code, Ir's d orbitals hold 7.91 electrons, and dxy + dx²−y² − (dxz + dyz)/2 − dz² is 0.00, with z along the axis of Vzz. These counts move charge from anions to cations, so they compare only between sites with like neighbours, and to about 0.03 electron. A positive imbalance makes Vzz more positive, but uneven p orbitals, which aren't counted, often outweigh it.", "The gradient at Ir is less sure than the known error says.", "At W, Co1 and Co2, a coarser mesh of k-points may change the gradient by up to a quarter, or by 0.04 × 10²¹ V/m² where it is small.", "The gradients are those of the magnetic state, whose order, uneven filling of the orbitals or slight distortion can give a site a gradient or an asymmetry that the structure's symmetry forbids. Where it makes a site's atoms differ, the largest is given. Vzz runs from −10.9 to −8.7 at Ir, from +9.4 to +11.8 at W and from −2.65 to −1.71 at Co1. An NQR line leaves out the hyperfine field of that order, which would split it.", "Where the asymmetry is near 1, Vzz's sign and axis say little.", "The remaining notes are on the crystal's structure and ground state.", "Another structure of this formula, one from OQMD in space group Cmcm, lies 35 meV per atom below the crystal.", "The magnetic order is undecided, since the lowest states are too close to rank with confidence.", "In its magnetic order, a distortion strains the crystal by up to 0.3%, which is averaged out in the structure that is given."]}, "run_times": {"this_property": ["r²SCAN single point with electric field gradients (16 atoms, 900 k-points, spin-polarised): 2.8 min on 16 vCPUs (Intel Xeon).", "r²SCAN single point with electric field gradients on a coarser k-mesh as a check (16 atoms, 448 k-points, spin-polarised): 2.4 min on 16 vCPUs (Intel Xeon).", "r²SCAN single point (16 atoms, 432 k-points, spin-polarised): 3.0 min on 16 vCPUs (Intel Xeon).", "Together these used 2.2 vCPU-hours."]}}